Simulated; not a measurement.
{"formula": "Ba2LuUO6", "space_group": "I4/m", "property": "electric field gradients and quadrupole couplings", "method": {"name": "r²SCAN+U (U = 1 eV on uranium)", "program": "dft", "known_error": "In our tests on 74 crystals, none a known magnet or with a U, 83 quadrupole couplings lay typically 10% from the measured ones, but small ones can be far off, and in four salts with nearly degenerate d orbitals Fe's Mössbauer splittings were mostly 1.6 to 3 times too large."}, "notes": ["The gradients are for atoms at rest. Vzz is the tensor's principal value of largest size. A coupling is the size of eQVzz/h, for the isotope's tabulated quadrupole moment Q (Stone, IAEA, INDC(NDS)-0833, 2021). A site's number counts its element's sites in the structure's order.", "Spin–orbit coupling is left out, which can move the gradients at and beside Lu and U. In our tests it moved some heavy elements' by next to nothing, and Bi's in Bi₂Se₃ by over half.", "The gradients are those of the magnetic state, whose order, uneven filling of the orbitals or slight distortion can give a site a gradient or an asymmetry that the structure's symmetry forbids. Where it makes a site's atoms differ, the largest is given. An NQR line leaves out the hyperfine field of that order, which would split it.", "The remaining notes are on the crystal's structure and ground state.", "The ground state's moments on uranium are the spins alone, without the orbital moments that spin–orbit coupling brings. The real moments on uranium, and their order, may be quite different, or they may vanish.", "In our tests on UO₂, CeO₂ and CeF₃, the gap in r²SCAN+U was about 1 to 3 eV too narrow (against the measured gaps in Chen and Kaltsoyannis, J. Phys. Chem. C 126, 11426, 2022; Lukens et al., Chemical Science, 2023; and Itoh et al., Journal of Luminescence, 2009).", "With spin–orbit coupling a gap in r²SCAN+U is usually too narrow, so it needn't be nearer the real one than the gap without.", "r²SCAN+U can choose the wrong magnetic order, or give one to a crystal that really has none."], "caution": "Some of these results are doubtful; see the notes after them.", "structure": {"cell": {"a": 6.078, "c": 8.73}, "sites": [["Ba", "4d", 0, 0.5, 0.25], ["Lu", "2a", 0, 0, 0], ["U", "2b", 0, 0, 0.5], ["O", "4e", 0, 0, 0.253], ["O", "8h", 0.2075, 0.2992, 0]], "relaxed_in": "r²SCAN+U (U = 1 eV on uranium)", "starting_structure": "a calculated one from the Alexandria database"}, "values": {"sites": {"Ba": {"Vzz_1e21_V_per_m2": -8.52, "asymmetry": 0.0, "isotope": "137Ba", "quadrupole_coupling_size_MHz": 48.6, "highest_NQR_line_MHz": 24.3}, "Lu": {"Vzz_1e21_V_per_m2": -0.15, "asymmetry": 0.01, "isotope": "175Lu", "quadrupole_coupling_size_MHz": 12.7, "highest_NQR_line_MHz": 2.71}, "U": {"Vzz_1e21_V_per_m2": null}, "O1": {"Vzz_1e21_V_per_m2": -1.04, "asymmetry": 0.0, "Vzz_axis": "along c (along its bonds to Lu and U)", "isotope": "17O", "quadrupole_coupling_size_MHz": 0.644, "highest_NQR_line_MHz": 0.193}, "O2": {"Vzz_1e21_V_per_m2": -0.52, "asymmetry": 0.96, "Vzz_axis": "at right angles to c (towards a neighbouring Lu)", "isotope": "17O", "quadrupole_coupling_size_MHz": 0.322, "highest_NQR_line_MHz": 0.086}}}, "ground_state": {"method": "r²SCAN+U", "program": "dft", "energy_above_hull_meV_per_atom": 0, "magnetic_order": "antiferromagnetic", "kind_of_order_is_decided_in_this_method": false}, "notes_on_the_results": {"notes": ["In 10²¹ V/m², Vzz comes out as +0.44 (asymmetry 0.00) at U. That isn't given as a value, since the f shell may be partly filled, and this calculation can't be relied on for which of its orbitals are filled.", "By Löwdin's projections, O1's p orbital along the axis of Vzz holds 1.61 electrons, and the two across it 1.64 each on average; O2's p orbital along the axis of Vzz holds 1.61 electrons, and the two across it 1.64 each on average. These counts move charge from anions to cations, so they compare only between sites with like neighbours, and to about 0.03 electron. In our tests an imbalance of under 0.2 electron followed the gradient poorly.", "Where the asymmetry is near 1, Vzz's sign and axis say little.", "The remaining notes are on the crystal's structure and ground state.", "The magnetic order is undecided, since the lowest states are too close to rank with confidence.", "The gap depends on the order: in r²SCAN+U and on the same k-points, another state, with a net moment of 1.0 μB per formula unit, has a gap that is 0.07 eV narrower.", "The electrons with a U may settle in several states, and this is the lowest that a search found in this cell."]}, "run_times": {"this_property": ["r²SCAN+U single point with electric field gradients (20 atoms, 108 k-points, spin-polarised): 1.7 min on 16 vCPUs (Intel Xeon).", "r²SCAN+U single point (20 atoms, 108 k-points, spin-polarised): 1.7 min on 16 vCPUs (Intel Xeon).", "Together these used 55 vCPU-minutes."]}}